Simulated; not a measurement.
{"formula": "NaUF5", "space_group": "P2_1/c", "property": "orbital make-up of the electronic states", "method": {"name": "r²SCAN+U (U = 1 eV on uranium), with Löwdin's projections of the states", "program": "dft", "known_error": "We haven't tested it with a U on an f shell, and without a U another choice of orbitals often changes a share by 10 to 60% of itself, and typically moves a centre by 0.1 eV, or by 0.3 for an early metal's d and 0.7 for a metal's p."}, "notes": ["The DFT code projects the states on free atoms' orbitals, made orthogonal by Löwdin's method, and our own script averages over energy, so counts and shares are approximate.", "A shell's centre is the mean energy of the middle 80% of its filled states, over all its element's atoms, and its marks are the means around their 10% and 90% points. Its count includes its share of the bonds, so a formally empty shell has one too.", "What a shell has below the lowest energy that is counted, as in the 2s bands of N, O and F, is left out, so its count can be short.", "Energies are from the valence-band top, and states are counted down to −12 eV. A shell may have gaps between its marks, so its centre is a mean and needn't be a level. Weight in a distant band can pull a mark far out, and the centre too.", "The U lowers the filled states of the shell that it acts on and raises the empty ones, so these figures depend on its size.", "In reality the 5f states of U are much changed by spin–orbit coupling and by correlation, which are left out, so their figures are only a rough guide.", "The shares of the highest filled and the lowest empty state are means over any states that are degenerate with them. Those within 0.3 eV can differ, since a flatter band nearby can outweigh that state.", "The rest of the states lies in shells that aren't named, such as most elements' outer s, or in no orbital, as between the atoms. Most metals' empty p shells aren't projected on, so their neighbours' counts and shares take in part of that weight.", "The d shell of U is wide enough to take in part of the neighbours' states, so its weight in the filled states can be too high.", "The remaining notes are on the crystal's structure and ground state.", "The ground state's moments on uranium are the spins alone, without the orbital moments that spin–orbit coupling brings. The real moments on uranium, and their order, may be quite different, or they may vanish.", "In our tests on UO₂, CeO₂ and CeF₃, the gap in r²SCAN+U was about 1 to 3 eV too narrow (against the measured gaps in Chen and Kaltsoyannis, J. Phys. Chem. C 126, 11426, 2022; Lukens et al., Chemical Science, 2023; and Itoh et al., Journal of Luminescence, 2009).", "With spin–orbit coupling a gap in r²SCAN+U is usually too narrow, so it needn't be nearer the real one than the gap without.", "r²SCAN+U can choose the wrong magnetic order, or give one to a crystal that really has none."], "caution": "The crystal's structure or ground state is in some doubt; see the notes after the results.", "structure": {"cell": {"a": 5.989, "b": 10.702, "c": 8.886, "beta": 108.96}, "sites": [["Na", "4e", 0.0098, 0.0007, 0.3093], ["U", "4e", 0.4134, 0.2393, 0.1383], ["F", "4e", 0.1347, 0.1168, 0.1414], ["F", "4e", 0.1531, 0.1165, 0.5347], ["F", "4e", 0.2976, 0.6391, 0.8463], ["F", "4e", 0.3416, 0.5918, 0.2709], ["F", "4e", 0.3807, 0.1934, 0.8783]], "relaxed_in": "r²SCAN+U (U = 1 eV on uranium)", "starting_structure": "a calculated one from the Alexandria database"}, "values": {"filled_shells": {"U 6d": {"electrons_per_atom": 1.1, "centre_eV": -5.67, "lower_mark_eV": -6.4, "upper_mark_eV": -4.8}, "U 5f": {"electrons_per_atom": 2.7, "centre_eV": -1.26, "lower_mark_eV": -5.0, "upper_mark_eV": 0.0}, "F 2p": {"electrons_per_atom": 5.5, "centre_eV": -4.94, "lower_mark_eV": -6.0, "upper_mark_eV": -4.1}}, "shares_within_0.3_eV_of_the_valence_band_top_percent": {"U 5f": 94, "F 2p": 5, "the rest": 1}, "shares_within_0.3_eV_of_the_conduction_band_bottom_percent": {"U 5f": 90, "F 2p": 8, "the rest": 2}, "shares_of_the_highest_filled_state_percent": {"U 5f": 91, "F 2p": 8, "the rest": 1}, "shares_of_the_lowest_empty_state_percent": {"U 5f": 93, "F 2p": 6, "the rest": 1}, "other_spins_edge_below_the_valence_band_top_eV": 3.87, "other_spins_edge_above_the_conduction_band_bottom_eV": 0.59, "top_and_bottom_have_opposite_spins": false}, "ground_state": {"method": "r²SCAN+U", "program": "dft", "energy_above_hull_meV_per_atom": 117, "magnetic_order": "ferromagnetic", "kind_of_order_is_decided_in_this_method": false}, "notes_on_the_results": {"notes": ["The remaining notes are on the crystal's structure and ground state.", "The crystal lies 117 meV per atom above another structure of this formula, one from OQMD in space group Pnma.", "The magnetic order is undecided, since the lowest states are too close to rank with confidence.", "The electrons with a U may settle in several states, and this is the lowest that a search found in this cell."]}, "run_times": {"this_property": ["r²SCAN+U single point with density of states (28 atoms, 45 k-points, 420-point k-mesh for the density of states, spin-polarised): 13 min on 16 vCPUs (Intel Xeon)."]}}